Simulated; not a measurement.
{"formula": "C4H4N8O2", "space_group": "P2_1/c", "property": "orbital make-up of the electronic states", "method": {"name": "r²SCAN+rVV10, with Löwdin's projections of the states", "program": "our DFT code", "known_error": "In our tests on 61 crystals, our DFT code and VASP agreed within 0.05 eV on a centre and 1 point on a share nine times in ten, but another choice of orbitals often changes a share by 10 to 60% of itself, and typically moves a centre by 0.1 eV, or by 0.3 for an early metal's d and 0.7 for a metal's p."}, "notes": ["Our DFT code projects the states on free atoms' orbitals, made orthogonal by Löwdin's method, and our own script averages over energy, so counts and shares are approximate.", "A shell's centre is the mean energy of the middle 80% of its filled states, over all its element's atoms, and its marks are the means around their 10% and 90% points. Its count includes its share of the bonds, so a formally empty shell has one too.", "Energies are from the valence-band top, and states are counted down to −12 eV. A shell may have gaps between its marks, so its centre is a mean and needn't be a level. Weight in a distant band can pull a mark far out, and the centre too.", "The shares of the highest filled and the lowest empty state are means over any states that are degenerate with them. Those within 0.3 eV can differ, since a flatter band nearby can outweigh that state.", "The rest of the states lies in shells that aren't named, such as most elements' outer s, or in no orbital, as between the atoms.", "The remaining notes are on the crystal's structure and ground state.", "In a crystal of molecules, the gap in r²SCAN+rVV10 was typically 35 to 45% narrower than by G₀W₀ in our tests."], "caution": "Some of these results are doubtful; see the notes after them.", "structure": {"cell": {"a": 7.575, "b": 6.288, "c": 7.656, "beta": 108.13}, "sites": [["C", "4e", 0.2151, 0.1411, 0.1578], ["C", "4e", 0.2774, 0.706, 0.6208], ["H", "4e", 0.0051, 0.0486, 0.2706], ["H", "4e", 0.3381, 0.6527, 0.0845], ["O", "4e", 0.2179, 0.1652, 0.6558], ["N", "4e", 0.1074, 0.0039, 0.2171], ["N", "4e", 0.1448, 0.7052, 0.694], ["N", "4e", 0.3281, -0.0008, 0.0958], ["N", "4e", 0.4588, 0.0744, 0.0251]], "relaxed_in": "r²SCAN+rVV10", "starting_structure": "a measured one from the Crystallography Open Database"}, "values": {"filled_shells": {"C 2p": {"electrons_per_atom": 2.1, "centre_eV": -6.21, "lower_mark_eV": -10.5, "upper_mark_eV": -1.6}, "H 1s": {"electrons_per_atom": 0.6, "centre_eV": -7.78, "lower_mark_eV": -11.4, "upper_mark_eV": -5.7}, "O 2p": {"electrons_per_atom": 4.7, "centre_eV": -3.34, "lower_mark_eV": -6.6, "upper_mark_eV": -0.7}, "N 2p": {"electrons_per_atom": 3.1, "centre_eV": -5.42, "lower_mark_eV": -10.5, "upper_mark_eV": -1.1}}, "shares_within_0.3_eV_of_the_valence_band_top_percent": {"N 2p": 55, "O 2p": 31, "C 2p": 12, "the rest": 1}, "shares_within_0.3_eV_of_the_conduction_band_bottom_percent": {"N 2p": 75, "C 2p": 16, "O 2p": 5, "the rest": 3}, "shares_of_the_highest_filled_state_percent": {"N 2p": 55, "O 2p": 32, "C 2p": 12, "the rest": 1}, "shares_of_the_lowest_empty_state_percent": {"N 2p": 76, "C 2p": 16, "O 2p": 5, "the rest": 3}}, "ground_state": {"method": "r²SCAN+rVV10", "program": "our DFT code", "energy_above_hull_meV_per_atom": 351, "magnetic_order": "none"}, "notes_on_the_results": {"notes": ["What a shell has below the lowest energy that is counted, as in the 2s bands of N, O and F, is left out, so its count can be short. That limit may run through a band here, so the marks and centres of C 2p, H 1s and N 2p may depend on it."]}, "run_times": {"this_property": ["Our DFT code, r²SCAN+rVV10 single point with density of states (36 atoms, 4×4×4 k-mesh, 576-point k-mesh for the density of states): 45 s on 16 vCPUs (AMD EPYC)."]}}